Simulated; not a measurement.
{"formula": "Pd3V2S8", "space_group": "Pbam", "property": "orbital make-up of the electronic states", "method": {"name": "r²SCAN, with Löwdin's projections of the states", "program": "our DFT code", "known_error": "In our tests on 61 crystals, our DFT code and VASP agreed within 0.05 eV on a centre and 1 point on a share nine times in ten, but another choice of orbitals often changes a share by 10 to 60% of itself, and typically moves a centre by 0.1 eV, or by 0.3 for an early metal's d and 0.7 for a metal's p."}, "notes": ["Our DFT code projects the states on free atoms' orbitals, made orthogonal by Löwdin's method, and our own script averages over energy, so counts and shares are approximate.", "A shell's centre is the mean energy of the middle 80% of its filled states, over all its element's atoms, and its marks are the means around their 10% and 90% points. Its count includes its share of the bonds, so a formally empty shell has one too.", "Energies are from the valence-band top, and states are counted down to −12 eV, or −17 for V 3d and S 3p. A shell may have gaps between its marks, so its centre is a mean and needn't be a level. Weight in a distant band can pull a mark far out, and the centre too.", "The shares of the highest filled and the lowest empty state are means over any states that are degenerate with them. Those within 0.3 eV can differ, since a flatter band nearby can outweigh that state.", "The rest of the states lies in shells that aren't named, such as most elements' outer s, or in no orbital, as between the atoms. Most metals' empty p shells aren't projected on, so their neighbours' counts and shares take in part of that weight."], "caution": "The crystal's structure or ground state is in some doubt; see the notes after the results.", "values": {"filled_shells": {"Pd 4d": {"electrons_per_atom": 8.7, "centre_eV": -3.39, "lower_mark_eV": -5.5, "upper_mark_eV": -1.2}, "V 3d": {"electrons_per_atom": 3.8, "centre_eV": -2.53, "lower_mark_eV": -6.7, "upper_mark_eV": -0.6}, "S 3p": {"electrons_per_atom": 4.4, "centre_eV": -3.19, "lower_mark_eV": -5.7, "upper_mark_eV": -0.8}}, "shares_within_0.3_eV_of_the_valence_band_top_percent": {"S 3p": 52, "V 3d": 28, "Pd 4d": 14, "the rest": 5}, "shares_within_0.3_eV_of_the_conduction_band_bottom_percent": {"V 3d": 73, "S 3p": 15, "Pd 4d": 6, "the rest": 6}, "shares_of_the_highest_filled_state_percent": {"S 3p": 45, "V 3d": 31, "Pd 4d": 18, "the rest": 7}, "shares_of_the_lowest_empty_state_percent": {"V 3d": 80, "S 3p": 12, "Pd 4d": 2, "the rest": 6}}, "structure": {"cell": {"a": 10.305, "b": 14.415, "c": 3.381}, "sites": [["Pd", "2a", 0, 0, 0], ["Pd", "4g", 0.1312, 0.2751, 0], ["V", "4h", 0.2041, 0.8755, 0.5], ["S", "4g", 0.0434, 0.8428, 0], ["S", "4g", 0.2254, 0.9929, 0], ["S", "4h", 0.0707, 0.378, 0.5], ["S", "4h", 0.2359, 0.7161, 0.5]], "relaxed_in": "r²SCAN", "starting_structure": "a guess, made by putting other elements into a known structure and scaling its cell"}, "ground_state": {"method": "r²SCAN", "program": "our DFT code", "energy_above_hull_meV_per_atom": 39, "magnetic_order": "none"}, "notes_on_the_results": {"notes": ["The remaining notes are on the crystal's structure and ground state.", "Another structure of this formula, one from OQMD in space group P-3m1, lies 19 meV per atom below the crystal.", "In r²SCAN, a gap as narrow as this crystal's is often half the real one, or less."]}, "run_times": {"this_property": ["Our DFT code, r²SCAN single point with density of states (26 atoms, 81 k-points, 384-point k-mesh for the density of states): 2.1 min on 16 vCPUs (Intel Xeon)."]}}